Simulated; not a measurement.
{"formula": "Dy3Pt2Ga9", "space_group": "Immm", "property": "orbital make-up of the electronic states", "method": {"name": "r²SCAN, with Löwdin's projections of the states", "program": "our DFT code", "known_error": "In our tests on 61 crystals, our DFT code and VASP agreed within 0.05 eV on a centre and 1 point on a share nine times in ten, but another choice of orbitals often changes a share by 10 to 60% of itself, and typically moves a centre by 0.1 eV, or by 0.3 for an early metal's d and 0.7 for a metal's p."}, "notes": ["Our DFT code projects the states on free atoms' orbitals, made orthogonal by Löwdin's method, and our own script averages over energy, so counts and shares are approximate.", "A shell's centre is the mean energy of the middle 80% of its filled states, over all its element's atoms, and its marks are the means around their 10% and 90% points. Its count includes its share of the bonds, so a formally empty shell has one too.", "Energies are from the Fermi level, and states are counted down to −12 eV, or −17 for Dy 5d, Ga 4s and Ga 4p. A shell may have gaps between its marks, so its centre is a mean and needn't be a level. Weight in a distant band can pull a mark far out, and the centre too.", "Densities of states are of both spins, and are converged to about 5%, except beside narrow peaks and in dips. Those at the Fermi level are averaged over about 0.1 eV, so beside a steep edge they take in its tail.", "The rest of the states lies in shells that aren't named, such as most elements' outer s, or in no orbital, as between the atoms. Most metals' empty p shells aren't projected on, so their neighbours' counts and shares take in part of that weight.", "The d shell of Dy is wide enough to take in part of the neighbours' states, so its weight in the filled states and at the Fermi level can be too high.", "These states are calculated without spin–orbit coupling, which would split Pt 5d.", "The remaining notes are on the crystal's structure and ground state.", "Dy is calculated as trivalent, with its 4f electrons held in the core, so their moment and levels are left out. Its PAW file is pslibrary's, regenerated with an added f projector that was set by agreement with VASP.", "The ground state's values with spin–orbit coupling are our DFT code's without it, plus the changes that VASP finds in r²SCAN, since our DFT code can't add it with our PAW files that hold 4f electrons in the core."], "structure": {"cell": {"a": 4.176, "b": 9.956, "c": 12.224}, "sites": [["Dy", "2a", 0, 0, 0], ["Dy", "4i", 0, 0, 0.3233], ["Pt", "4h", 0, 0.2273, 0.5], ["Ga", "2d", 0.5, 0, 0.5], ["Ga", "8l", 0, 0.2795, 0.1297], ["Ga", "8l", 0, 0.3751, 0.3315]], "relaxed_in": "r²SCAN", "starting_structure": "a calculated one from the Materials Project"}, "values": {"filled_shells": {"Dy 5d": {"electrons_per_atom": 2.2, "centre_eV": -2.7, "lower_mark_eV": -7.6, "upper_mark_eV": -0.4}, "Pt 5d": {"electrons_per_atom": 8.9, "centre_eV": -3.95, "lower_mark_eV": -5.8, "upper_mark_eV": -2.0}, "Ga 4s": {"electrons_per_atom": 1.0, "centre_eV": -7.09, "lower_mark_eV": -10.2, "upper_mark_eV": -2.3}, "Ga 4p": {"electrons_per_atom": 2.2, "centre_eV": -3.73, "lower_mark_eV": -8.4, "upper_mark_eV": -0.9}}, "states_at_the_fermi_level_per_eV_per_atom": 0.27, "mean_states_per_eV_per_atom_in_ranges_from_the_fermi_level": {"−1.5 to 0 eV": 0.39, "−0.3 to 0 eV": 0.28, "0 to 0.3 eV": 0.26, "0 to 1.5 eV": 0.28}, "shares_at_the_fermi_level_percent": {"Dy 5d": 40, "Ga 4p": 38, "Pt 5d": 9, "Ga 4s": 8, "the rest": 6}, "states_at_the_fermi_level_per_eV_per_atom_of_its_element": {"Dy 5d": 0.51, "Pt 5d": 0.17, "Ga 4s": 0.034, "Ga 4p": 0.16}}, "ground_state": {"method": "r²SCAN", "program": "our DFT code", "energy_above_hull_meV_per_atom": 13, "magnetic_order_without_4f_moments": "none"}, "notes_on_the_results": {"notes": ["Within 1.5 eV of the Fermi level the density of states, per eV and atom and averaged over about 0.1 eV, is highest (0.51) at −1.20 eV. Within 1.5 eV of the Fermi level it is lowest (0.24) at +1.00 eV."]}, "run_times": {"this_property": ["Our DFT code, r²SCAN single point with density of states (14 atoms, 9×9×9 k-mesh, 17×17×17 k-mesh for the density of states): 1.8 min on 16 vCPUs (AMD EPYC)."]}}